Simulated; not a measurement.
{"formula": "Er(ClO4)3", "space_group": "P6_3/m", "property": "orbital make-up of the electronic states", "method": {"name": "r²SCAN, with Löwdin's projections of the states", "program": "our DFT code", "known_error": "In our tests on 61 crystals, our DFT code and VASP agreed within 0.05 eV on a centre and 1 point on a share nine times in ten, but another choice of orbitals often changes a share by 10 to 60% of itself, and typically moves a centre by 0.1 eV, or by 0.3 for an early metal's d and 0.7 for a metal's p."}, "notes": ["Our DFT code projects the states on free atoms' orbitals, made orthogonal by Löwdin's method, and our own script averages over energy, so counts and shares are approximate.", "A shell's centre is the mean energy of the middle 80% of its filled states, over all its element's atoms, and its marks are the means around their 10% and 90% points. Its count includes its share of the bonds, so a formally empty shell has one too.", "What a shell has below the lowest energy that is counted, as in the 2s bands of N, O and F, is left out, so its count can be short.", "Energies are from the valence-band top, and states are counted down to −12 eV. A shell may have gaps between its marks, so its centre is a mean and needn't be a level. Weight in a distant band can pull a mark far out, and the centre too.", "The shares of the highest filled and the lowest empty state are means over any states that are degenerate with them. Those within 0.3 eV can differ, since a flatter band nearby can outweigh that state.", "The rest of the states lies in shells that aren't named, such as most elements' outer s, or in no orbital, as between the atoms. Most metals' empty p shells aren't projected on, so their neighbours' counts and shares take in part of that weight.", "The d shell of Er is wide enough to take in part of the neighbours' states, so its weight in the filled states can be too high.", "The remaining notes are on the crystal's structure and ground state.", "Er is calculated as trivalent, with its 4f electrons held in the core, so their moment and levels are left out. Its PAW file is pslibrary's, regenerated with an added f projector that was set by agreement with VASP.", "The gap in r²SCAN is usually too narrow, but the 4f levels that are left out, above all Pr's and Tb's, can really lie inside a wide gap, and make the real one narrower still."], "structure": {"cell": {"a": 9.224, "c": 5.555}, "sites": [["Er", "2c", "1/3", "2/3", 0.25], ["Cl", "6h", 0.3895, 0.0952, 0.25], ["O", "6h", 0.0261, 0.4717, 0.25], ["O", "6h", 0.2144, 0.0214, 0.25], ["O", "12i", 0.203, 0.7429, 0.5393]], "relaxed_in": "r²SCAN", "starting_structure": "a measured one from the Crystallography Open Database"}, "values": {"filled_shells": {"Er 5d": {"electrons_per_atom": 1.2, "centre_eV": -5.54, "lower_mark_eV": -10.3, "upper_mark_eV": -1.0}, "Cl 3p": {"electrons_per_atom": 1.4, "centre_eV": -7.47, "lower_mark_eV": -8.2, "upper_mark_eV": -4.9}, "O 2p": {"electrons_per_atom": 4.7, "centre_eV": -2.85, "lower_mark_eV": -7.8, "upper_mark_eV": -0.3}}, "shares_within_0.3_eV_of_the_valence_band_top_percent": {"O 2p": 99, "the rest": 1}, "shares_within_0.3_eV_of_the_conduction_band_bottom_percent": {"Er 5d": 54, "O 2p": 14, "Cl 3p": 9, "the rest": 22}, "shares_of_the_highest_filled_state_percent": {"O 2p": 99, "the rest": 1}, "shares_of_the_lowest_empty_state_percent": {"Er 5d": 55, "O 2p": 12, "Cl 3p": 12, "the rest": 22}}, "ground_state": {"method": "r²SCAN", "program": "our DFT code", "energy_above_hull_meV_per_atom": 110, "magnetic_order_without_4f_moments": "none"}, "run_times": {"this_property": ["Our DFT code, r²SCAN single point with density of states (32 atoms, 80 k-points, 490-point k-mesh for the density of states): 39 s on 16 vCPUs (AMD EPYC)."]}}